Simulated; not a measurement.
{"formula": "Cu10Sb3", "space_group": "P6_3/m", "property": "plasma frequency and Fermi velocity", "method": {"name": "r²SCAN", "program": "The DFT code and BoltzTraP2 26.3.1", "known_error": "In our tests on 28 metals, its plasma frequencies missed the measured ones by 13% in the median and were mostly too high, most of all in the magnets Fe and FeSn, at 1.7 and 2.6 times the measured."}, "notes": ["BoltzTraP2 interpolated the bands from 1232 irreducible k-points. The sums over the Fermi surface are at 300 K, without spin–orbit coupling. The plasma frequency is Drude's, unscreened. All electrons are taken to have one mean free path λ, which isn't calculated. Correlations that make electrons heavier are left out."], "values": {"plasma_frequency_eV": 3.52, "rms_fermi_velocity_1e5_m_per_s": 5.54, "resistivity_times_mean_free_path_1e-16_ohm_m2": 24.3, "lowest_plasma_frequency_eV": 2.9, "highest_plasma_frequency_eV": 4.51, "resistivity_times_mean_free_path_along_best_axis_1e-16_ohm_m2": 15.8, "resistivity_times_mean_free_path_along_worst_axis_1e-16_ohm_m2": 33.3}, "structure": {"cell": {"a": 10.01, "c": 4.256}, "sites": [["Cu", "2c", "1/3", "2/3", 0.25], ["Cu", "6h", 0.0233, 0.4414, 0.25], ["Cu", "6h", 0.1652, 0.0492, 0.25], ["Cu", "6h", 0.5046, 0.2954, 0.25], ["Sb", "6h", 0.1067, 0.7432, 0.25]], "relaxed_in": "r²SCAN", "starting_structure": "a calculated one from the Materials Project"}, "ground_state": {"method": "r²SCAN", "program": "dft", "energy_above_hull_meV_per_atom": 86, "magnetic_order": "none"}, "notes_on_the_results": {"notes": ["The plasma frequency is 2.90 eV in the ab plane and 4.51 along c, with a root mean square of 3.52. On their own k-mesh, these sums have 0.22 states per eV and atom at the Fermi level.", "The resistivity times λ is 33.3 × 10⁻¹⁶ Ω m² in the ab plane and 15.8 along c, with a harmonic mean of 24.3."]}, "run_times": {"this_property": ["r²SCAN single point with band energies, 13 runs (26 atoms, 144 k-points): from 13 s (bands at 30 k-points) to 1.9 min (bands at 320 k-points) on 16 vCPUs (AMD EPYC), summing to 15 min.", "BoltzTraP2, band interpolation and Boltzmann transport, 5 runs (26 atoms, 9 bands): from 4 s (30 irreducible k-points) to 13 s (1,232 irreducible k-points) on 4 vCPUs (AMD EPYC), summing to 33 s.", "Together these used 4.0 vCPU-hours."]}}